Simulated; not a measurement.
{"formula": "LiFeGaF6", "space_group": "P4_2nm", "property": "band gap", "method": {"name": "HSE06, without phonons or spin–orbit coupling", "program": "dft", "known_error": "In our tests on 44 magnetic insulators of 3d metals, HSE06 missed the measured gap, mostly an edge of absorption, by 0.7 eV on average, and was usually too wide."}, "notes": ["Whether the gap is direct is judged in the zone of the magnetic cell, which is twice as large as the crystal's primitive cell and folds its bands.", "Excitations within a partly filled d shell can absorb light far below this gap.", "The remaining notes are on the crystal's structure and ground state.", "r²SCAN+U can choose the wrong magnetic order, or give one to a crystal that really has none."], "caution": "The crystal's structure or ground state is in some doubt; see the notes after the results.", "structure": {"cell": {"a": 4.63, "c": 9.223}, "sites": [["Li", "2a", 0, 0, 0], ["Fe", "2a", 0, 0, 0.3293], ["Ga", "2a", 0, 0, 0.6626], ["F", "4c", 0.1915, 0.1915, 0.8191], ["F", "4c", 0.1954, 0.1954, 0.5103], ["F", "4c", 0.2122, 0.2122, 0.1596]], "relaxed_in": "r²SCAN+U (U = 2.5 eV on Fe)", "starting_structure": "a calculated one from the Alexandria database"}, "values": {"band_gap_eV": 3.88, "gap_type": "direct", "least_direct_gap_eV": 3.88, "sizes_of_the_largest_moments_within_atomic_spheres_μB": {"Fe": 3.48}}, "ground_state": {"method": "r²SCAN+U", "program": "dft", "energy_above_hull_meV_per_atom": 0, "band_gap_eV": 3.22, "magnetic_order": "antiferromagnetic", "kind_of_order_is_decided_in_this_method": false}, "notes_on_the_results": {"notes": ["The remaining notes are on the crystal's structure and ground state.", "The magnetic order is undecided, since the lowest states are too close to rank with confidence.", "The gap depends on the order: in r²SCAN+U and on the same k-points, another state, with a net moment of 4.0 μB per formula unit, has a gap that is 0.17 eV narrower."]}, "run_times": {"this_property": ["HSE06 single point with band energies (36 atoms, 12 k-points, bands at 4 k-points, spin-polarised): 2.8 min on 16 vCPUs (Intel Xeon)."]}}